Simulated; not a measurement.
{"formula": "ZrMnRh2", "space_group": "P4/mmm", "property": "surface energy and work function", "of": {"face": "(0 0 1)", "termination": "half a plane of ZrMn, with 2 Rh at 1.70 Å beneath it as cut"}, "method": {"name": "r²SCAN on a slab", "program": "dft", "known_error": "In our r²SCAN tests on four faces of Fe and Ni, work functions were 0.25 to 1.0 eV too low, and Fe's mean surface energy matched measurement; other magnets' are untested."}, "notes": ["The slab was started in the crystal's magnetic order, and no other was tried at the face.", "The surface stress is rough: in our test on one face of a metal, it went from 0.8 to 1.9 N/m with the mesh and the thickness.", "The moments are sizes, for each element's outermost atoms, however deep those lie. Each is within a sphere whose radius is about 0.4 of its atom's shortest bond, so a change in that bond at the face changes the value by that alone.", "The cut leaves half of one plane on each side, and a face that ends in a whole plane can have very different values.", "The cut breaks 21.6 Mn–Rh (2.74 Å), 21.6 Zr–Rh (2.74 Å), 10.8 Zr–Mn (3.04 Å) and 5.4 Zr–Zr (3.40 Å) bonds per nm², for the two new faces together.", "The slab is bare and stoichiometric. A learned potential (PET-OMat) chose its cut and starting positions, from which r²SCAN relaxed it. A reconstruction may have been missed, and no other thickness was tried.", "The remaining notes are on the crystal's structure and ground state.", "r²SCAN can give a metal moments that are too large, or that the real one lacks, and can choose the wrong order."], "values": {"surface_energy_J_per_m2": 2.4, "work_function_eV": 3.06, "tensile_surface_stress_averaged_over_directions_N_per_m": 1.2, "outer_atoms_move_out_from_slab_middle_A": {"Zr": -0.19, "Mn": -0.35}, "moment_within_spheres_of_topmost_atoms_μB": {"Mn": 4.19, "Rh": 0.32}, "their_moment_within_spheres_in_the_crystal_μB": {"Mn": 4.08, "Rh": 0.37}}, "structure": {"cell": {"a": 4.306, "c": 3.405}, "sites": [["Zr", "1a", 0, 0, 0], ["Mn", "1c", 0.5, 0.5, 0], ["Rh", "2e", 0, 0.5, 0.5]], "relaxed_in": "r²SCAN", "starting_structure": "a calculated one from the Open Quantum Materials Database", "slab": {"atoms": 24, "thickness_A": 10.2, "surface_cell": {"a": 4.31, "b": 8.61, "gamma": 90.0}}}, "ground_state": {"method": "r²SCAN", "program": "dft", "energy_above_hull_meV_per_atom": 0, "magnetic_order": "ferromagnetic"}, "notes_on_the_results": {"notes": ["Another cut of this face gives 2.51 J/m², as the mean of its two sides.", "Another cut of this face gives 2.32 J/m²."]}, "run_times": {"this_property": ["The learned potential PET-OMat, first guess at the structure, which DFT may not use (4 atoms): 8 s on 4 vCPUs (AMD EPYC).", "The learned potential PET-OMat, screening and relaxations of candidate slabs, 3 runs (at most 96 atoms): from 35 s (1 face) to 2.4 min (13 faces) on 16 vCPUs (AMD EPYC), summing to 3.7 min.", "r²SCAN relaxation in a fixed cell, 5 runs (spin-polarised, cell with vacuum, 5 steps): from 46 s (12 atoms, 99 k-points) to 2.3 min (24 atoms, 45 k-points) on 16 vCPUs (Intel Xeon), summing to 6.8 min.", "r²SCAN single point, 7 runs (spin-polarised): from 16 s (8 atoms, 1,820 k-points) to 1.7 min (24 atoms, 91 k-points, cell with vacuum) on 16 vCPUs, summing to 6.2 min.", "r²SCAN single point, 3 runs (4 atoms, spin-polarised): from 34 s (3,380 k-points) to 77 s (2,900 k-points) on 4 vCPUs (Intel Xeon), summing to 2.8 min.", "Together these used 4.6 vCPU-hours.", "These runs were for 5 cuts of its faces together."]}}